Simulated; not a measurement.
{"formula": "ThS", "space_group": "Fm-3m", "property": "relaxed structure and ground state", "method": {"name": "RPBE", "program": "dft", "in_general": "The crystal is relaxed with density functional theory in a plane-wave PAW code, using RPBE, a GGA functional, with spin. DFT starts from a learned potential's guess (PET-MAD or PET-OMat) where that lies near the starting structure, and from the starting structure too where the guess goes far. A few collinear magnetic orders are tried wherever a moment survives, and the relaxation keeps the starting symmetry unless such an order lowers it. All this is at 0 K, for perfectly ordered crystals, without zero-point energy, spin–orbit coupling, a Hubbard U or long-range dispersion forces."}, "notes": ["Thorium has no stable isotope, so this crystal is radioactive."], "values": {"volume_Å3_per_atom": 23.72, "density_g_per_cm3": 9.24, "formation_energy_eV_per_atom": -1.743, "band_gap_eV": 0.0, "magnetic_order": "none"}, "structure": {"cell": {"a": 5.747}, "sites": [["Th", "4a", 0, 0, 0], ["S", "4b", 0.5, 0.5, 0.5]], "relaxed_in": "RPBE", "starting_structure": "a measured one from the Crystallography Open Database", "before_relaxation": {"space_group": "Fm-3m", "cell": {"a": 5.671}, "sites": [["Th", "4a", 0, 0, 0], ["S", "4b", 0.5, 0.5, 0.5]]}}, "measured": ["Measured at an unlisted temperature: a = 5.671 Å (Lovell et al., Journal of Nuclear Materials 39, 303, 1971; COD 1538652). The relaxed volume is 4.1% larger."], "notes_on_the_results": {"notes": ["Relaxed ThS: space group Fm-3m, 2 atoms in the primitive cell, 23.72 Å³ per atom, 9.24 g/cm³", "Neighbours: Th has 6 S at 2.87 Å [ThS₆ octahedron]. S has 6 Th at 2.87 Å.", "Formation energy: −1.743 eV per atom, from fcc Th (space group Fm-3m) and orthorhombic S₈ (space group Fddd).", "Magnetism: no moments. No lower state came from starting with parallel or opposed spins. The first, coarse run had moments, which died in the relaxation.", "Band gap (RPBE): none, so it is a metal. The density of states at the Fermi level, averaged over about 0.1 eV, is 0.69 per eV per atom."]}, "run_times": {"this_calculation": ["RPBE single point, 8 runs: from 4 s (2 atoms, 12×12×12 k-mesh, light settings) to 7 s (4 atoms, 864 k-points, spin-polarised, light settings) on 4 vCPUs (Intel Xeon), summing to 44 s.", "RPBE relaxation, 3 runs (2 atoms, 4 steps): from 7 s (12×12×12 k-mesh, spin-polarised) to 9 s (16×16×16 k-mesh) on 4 vCPUs (Intel Xeon), summing to 25 s.", "RPBE single point with band energies (2 atoms, 1,024 k-points, bands at 145 k-points): 5 s on 4 vCPUs (Intel Xeon).", "Together these used 4.9 vCPU-minutes."]}}